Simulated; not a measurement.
{"formula": "V2O5", "space_group": "Pmmn", "property": "a calculation that gave no result", "of": {"calculation": "a core-hole calculation", "settings": {"element": "V", "functional": "hse06"}}, "method": {"name": "a core-hole calculation in HSE06, for the crystal as relaxed in r²SCAN+rVV10", "program": "dft"}, "notes": ["The remaining notes are on the crystal's structure and ground state.", "A real form can lie above another if it is made at high pressure or temperature. DFT can also misrank two forms, as r²SCAN puts rutile above anatase, and hcp Co above bcc.", "In our tests on thirteen oxides of pentavalent V, the gap in r²SCAN was from 13% narrower than the measured one to 30% wider, and more often wider."], "caution": "The crystal's structure or ground state is in some doubt; see the notes after the results.", "structure": {"origin_choice": 2, "cell": {"a": 3.535, "b": 11.564, "c": 4.222}, "sites": [["V", "4e", 0.25, 0.1018, 0.1118], ["O", "2a", 0.25, 0.25, 1.0064], ["O", "4e", 0.25, 0.1032, 0.4852], ["O", "4e", 0.25, 0.5687, 0.9962]], "relaxed_in": "r²SCAN+rVV10", "starting_structure": "a calculated one from the Materials Project"}, "ground_state": {"method": "r²SCAN+rVV10", "program": "dft", "energy_above_hull_meV_per_atom": 13, "magnetic_order": "none"}, "notes_on_the_results": {"notes": ["The DFT code gave no binding energy, since with the hole the supercell's moments or occupations changed by more than it allows for a hole.", "The remaining notes are on the crystal's structure and ground state.", "The crystal's relaxation moved far from the starting structure.", "The crystal lies 13 meV per atom above another structure of this formula, one from our own calculations in space group P4/n."]}, "run_times": {"this_calculation": ["HSE06 single point (14 atoms, 24 k-points): 10 s on 16 vCPUs (AMD EPYC).", "r²SCAN DFPT permittivity and Born charges with their ground state (14 atoms, 112 k-points, further k-points of its own for the field's response): 16 s on 16 vCPUs (AMD EPYC).", "pydefect, image-charge correction: 2 s on 4 vCPUs (AMD EPYC).", "HSE06 ΔSCF core-level binding energy from a ground state and a spin-polarised core-hole run, with its final state rejected (84 atoms, 4 k-points): 84 min on 32 vCPUs (Intel Xeon).", "Together these used 45 vCPU-hours."]}}